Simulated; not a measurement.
{"formula": "Pb2Cu7(AsO4)6", "space_group": "P-1", "property": "magnetic ground state among collinear orders", "method": {"name": "r²SCAN+U (U = 3 eV on Cu)", "program": "dft", "known_error": "It can choose the wrong order, or give one to a crystal that really has none, and on three antiferromagnets of divalent Cu in our tests, r²SCAN with a U made the strongest coupling 1.3 to 1.9 times the measured one. Its competing phases and elements may have used any of our builds. Put on one zero, their energies agreed within 0.13 meV per atom in nine of ten, but about one magnetic run in fifty ended in another state."}, "notes": ["The moments are spins alone, and a site's is that within a sphere whose radius is about 0.4 of its atom's shortest bond.", "A label such as Cu1 counts that element's sites, in the structure's order.", "The values with spin–orbit coupling rest on a further run, with no atom moved and the spins started along c. All the others leave it out.", "In our tests on ten oxides and oxychlorides of divalent Cu, the gap in r²SCAN with a U missed measured ones by 0.4 eV on average, and was from 1.0 too narrow to 0.4 too wide.", "Where Cu is beyond divalent, the gap and the moments can be false: r²SCAN with a U gave both to LaCuO₃, whose films are paramagnetic metals (Wang et al., arXiv:2504.07369, 2025)."], "caution": "Some of these results are doubtful; see the notes after them.", "structure": {"cell": {"a": 5.163, "b": 8.375, "c": 11.283, "alpha": 90.31, "beta": 90.32, "gamma": 92.96}, "sites": [["Pb", "2i", 0.4979, 0.5379, 0.3304], ["Cu", "1a", 0, 0, 0], ["Cu", "1e", 0.5, 0.5, 0], ["Cu", "1f", 0.5, 0, 0.5], ["Cu", "2i", 0.0143, 0.7216, 0.8353], ["Cu", "2i", 0.036, 0.0825, 0.6779], ["As", "2i", 0.0251, 0.6603, 0.1155], ["As", "2i", 0.0318, 0.73, 0.5524], ["As", "2i", 0.4863, 0.0827, 0.2192], ["O", "2i", 0.1131, 0.3385, 0.3212], ["O", "2i", 0.1201, 0.7808, 0.9998], ["O", "2i", 0.1257, 0.7452, 0.2432], ["O", "2i", 0.1814, 0.9155, 0.5798], ["O", "2i", 0.191, 0.2454, 0.5544], ["O", "2i", 0.1958, 0.4918, 0.1025], ["O", "2i", 0.2371, 0.0978, 0.1218], ["O", "2i", 0.265, 0.6076, 0.5135], ["O", "2i", 0.2832, 0.0424, 0.818], ["O", "2i", 0.2933, 0.3933, 0.8782], ["O", "2i", 0.3322, 0.0214, 0.3474], ["O", "2i", 0.3747, 0.7284, 0.7748]], "relaxed_in": "r²SCAN+U (U = 3 eV on Cu)", "starting_structure": "a calculated one from the Materials Project"}, "values": {"magnetic_order": "ferrimagnetic", "kind_of_order_is_decided_in_this_method": true, "net_moment_μB_per_formula_unit": 1.0, "magnetisation_T": 0.024, "site_moments_μB": {"Cu1": 0.75, "Cu2": 0.71, "Cu3": -0.72, "Cu4": -0.73, "Cu5": 0.73, "O1": -0.06, "O3": 0.06, "O6": 0.06, "O10": 0.06, "O12": -0.04}, "with_spin_orbit": {"sizes_of_spin_moments_μB": {"Cu": 0.73}, "net_spin_moment_μB_per_formula_unit": 1.0}, "without_it_on_the_same_k_points": {"sizes_of_spin_moments_μB": {"Cu": 0.73}, "net_spin_moment_μB_per_formula_unit": 1.0}, "list_of_orders": [{"order": "the ground state's order (spins opposed in all of the Cu1–Cu4 pairs at 2.98 Å, all of the Cu4–Cu5 pairs at 3.51 Å, all of the Cu2–Cu4 pairs at 3.68 Å and none of the Cu1–Cu2 pairs at 4.80 Å)", "energy_meV_per_magnetic_atom": -6.7}, {"order": "spins opposed in all of the Cu1–Cu4 pairs at 2.98 Å, all of the Cu4–Cu5 pairs at 3.51 Å, none of the Cu2–Cu4 pairs at 3.68 Å and all of the Cu1–Cu2 pairs at 4.80 Å", "energy_meV_per_magnetic_atom": -6.2}, {"order": "spins opposed in half of the Cu1–Cu4 pairs at 2.98 Å, half of the Cu4–Cu5 pairs at 3.51 Å, half of the Cu2–Cu4 pairs at 3.68 Å and none of the Cu1–Cu2 pairs at 4.80 Å", "energy_meV_per_magnetic_atom": -5.2}, {"order": "parallel spins", "energy_meV_per_magnetic_atom": 0}]}, "ground_state": {"method": "r²SCAN+U", "program": "dft", "energy_above_hull_meV_per_atom": 0}, "notes_on_the_results": {"notes": ["By their coarse meshes of k-points, the list's energies can be several meV off.", "Spins are opposed in all of the Cu1–Cu4 pairs at 2.98 Å and in all of the Cu3–Cu5 pairs at 3.23 Å.", "This is the lowest state found from 57 collinear starts. The list's distances and energies, per Cu, are from rougher runs with fewer k-points, on the structure relaxed from parallel spins. With the full k-points, and relaxed only where that promised a gain, this state lies 6.7 meV per Cu below parallel spins. Relaxing this order promised next to no gain, so its structure is the one to which the parallel start relaxed. The list leaves out further states, from −5.1 up.", "The electrons with a U may settle in several states, and this is the lowest that a search found in this cell."]}}